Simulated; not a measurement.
{"formula": "La2Rh3PtAs4", "space_group": "P-4m2", "property": "Bader charges", "method": {"name": "r²SCAN, with Bader's analysis of the density", "program": "our DFT code", "known_error": "In our tests on over 100 crystals, our DFT code's and VASP's mean charges of an element differed by 0.01 e in the median, and by about 0.3 e at most, in perchlorates, where our DFT code's match a calculation with all the electrons."}, "notes": ["Sites are numbered by element in the order of the structure's list, and are given only where an element's atoms differ by 0.05 e or more.", "A Bader charge is not an oxidation state: in a salt it's usually smaller, and in an alloy it also counts how the atoms share the space.", "Our own script averages the atoms' charges, and gives any maximum of the density on a bond between two like atoms of a non-metal or metalloid to those atoms.", "Electrons between the atoms, as in an electride, count as an atom's unless the density has a maximum there.", "The values leave out spin–orbit coupling.", "The remaining notes are on the crystal's structure and ground state.", "The magnetic orders were compared without spin–orbit coupling, which is strong on Rh, and can change which is lowest."], "caution": "The crystal's structure or ground state is in some doubt; see the notes after the results.", "structure": {"cell": {"a": 4.366, "c": 9.892}, "sites": [["La", "2g", 0, 0.5, 0.2543], ["Rh", "1a", 0, 0, 0], ["Rh", "2g", 0, 0.5, 0.6139], ["Pt", "1b", 0.5, 0.5, 0], ["As", "1c", 0.5, 0.5, 0.5], ["As", "1d", 0, 0, 0.5], ["As", "2g", 0, 0.5, 0.8612]], "relaxed_in": "r²SCAN", "starting_structure": "a calculated one from the Alexandria database"}, "values": {"mean_charges_e": {"La": 1.61, "Rh": -0.47, "Pt": -0.7, "As": -0.27}, "charges_of_unlike_sites_e": {"Rh1": -0.32, "Rh2": -0.55, "As1": -0.25, "As2": -0.25, "As3": -0.3}, "mean_basin_volumes_Å3": {"La": 20.7, "Rh": 18.2, "Pt": 21.1, "As": 17.8}}, "ground_state": {"method": "r²SCAN", "program": "our DFT code", "energy_above_hull_meV_per_atom": 34, "magnetic_order": "antiferromagnetic", "kind_of_order_is_decided_in_this_method": false}, "notes_on_the_results": {"notes": ["The remaining notes are on the crystal's structure and ground state.", "The magnetic order is undecided, since the lowest states are too close to rank with confidence. DFT often gives a metal weak moments that the real one lacks, so this one's may not be real."]}, "run_times": {"this_property": ["Our DFT code, r²SCAN single point with Bader charges (20 atoms, 256 k-points, spin-polarised): 75 s on 16 vCPUs (AMD EPYC)."]}}